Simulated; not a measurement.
{"formula": "MoSe2", "space_group": "R3m", "property": "point defect", "of": {"defect": "N on Se's site", "site": ["Se", "3a", 0, 0, 0.2489]}, "method": {"name": "r²SCAN+rVV10 supercell at one k-point, searched from several starting structures in PBEsol, corrected for its size, and set against HSE06's band edges", "program": "VASP 6.6.1, with our DFT code for the band edges and the permittivity, and pydefect 0.10.1 for the correction", "known_error": "Twenty-four acceptors' levels were 0.26 eV from measured ones on average, and mostly too deep; formation energies were 0.5 eV off for Schottky and Frenkel pairs, nearly all in halides, and a like calculation of neutral oxygen vacancies was 0.8 eV off."}, "notes": ["Charges from +1 to −1 were calculated, in a supercell of 48 atoms whose images lie 10.1 Å apart. There, at one mean-value k-point, away from Γ, VASP relaxed seven defect structures with PBEsol, and then, with r²SCAN+rVV10, the best at each charge that the defect held. A relaxation stops, often at its first step in the second functional, once it is predicted to gain under 4 meV more in the first or 8 meV in the second, and that gain is counted. One that runs out of steps may have up to 50 meV left. The size correction (after Kumagai and Oba) uses a static permittivity of 6.9 to 16.4 by axis. Of two sites it is on the one that is lowest at a charge of −1, by 0.01 eV in PBEsol. Its other charges were started only there, and on another site its levels may differ.", "N₂ is taken as no richer than at 1000 K and 1 bar, and all else is at 0 K."], "caution": "Some of these results are doubtful; see the notes after them.", "structure": {"cell": {"a": 3.308, "c": 19.602}, "sites": [["Mo", "3a", 0, 0, 0], ["Se", "3a", 0, 0, 0.2489], ["Se", "3a", 0, 0, 0.4178]], "relaxed_in": "r²SCAN+rVV10", "starting_structure": "a calculated one from the Open Quantum Materials Database"}, "values": {"host_band_gap_eV": 1.41, "stable_charges": [0, -1], "transition_levels": [{"charges": "0/-1", "above_valence_band_eV": 0.14, "below_conduction_band_eV": 1.27, "kind": "probably a shallow acceptor"}], "formation_energy_with_fermi_level_at_valence_band_top_eV": {"0": 1.63, "-1": 1.78}, "formation_energy_with_fermi_level_in_mid_gap_eV": 1.07, "growth_for_these_energies": {"favours_the_defect": "most", "chemical_potentials_from_elements_at_0_K_eV": {"N": -1.03, "Se": -1.02}, "in_equilibrium_with": ["N₂ gas at 1000 K and 1 bar", "solid Mo₅N₆ (structure by analogy)"]}, "unpaired_electrons": {"0": 1, "-1": 0}}, "ground_state": {"method": "r²SCAN+rVV10", "program": "our DFT code", "energy_above_hull_meV_per_atom": 0, "magnetic_order": "none"}, "notes_on_the_results": {"notes": ["Aligned by the mean electrostatic potential, HSE06's valence-band top lies 0.22 eV below r²SCAN+rVV10's, and its conduction-band bottom 0.20 eV above r²SCAN+rVV10's, whose gap is 0.99 eV with the supercell's settings. Unless it is said below, a deep level stays put while those edges move, so its depth changes by that edge's shift.", "At a charge of 0 the hole has a wide orbital made of the band's own states, so that hole's energy is counted from the valence-band top, and moves with it from r²SCAN to HSE06.", "At a charge of −1, it has 3 Mo at 2.00 Å, where Se had 3 Mo at 2.53 Å, and lies 0.8 Å off the site. At a charge of 0, with one unpaired electron and 59% of the atoms' spin on one N and four Mo, it has 3 Mo at 2.00 Å, where Se had 3 Mo at 2.53 Å, and lies 0.8 Å off the site.", "With the Fermi level at the valence-band top, the formation energy is 1.88 eV at a charge of +1. By these runs that charge is never stable, and in a larger cell the defect may not keep it.", "The level (0/−1) is probably shallow, since nearly all of its depth is the correction for the cell's size. Only the nearest neighbours are listed, so longer bonds may be left out.", "The remaining notes are on the crystal's structure and ground state.", "At its size, the gap in r²SCAN+rVV10 is typically 20 to 40% too narrow, by our tests, and can be under half the real one."]}, "run_times": {"this_property": ["Our DFT code, r²SCAN single point, 2 runs (3 atoms): 2 s (196 k-points) and 3 s (722 k-points) on 4 vCPUs (AMD EPYC).", "Our DFT code, r²SCAN single point with band energies, 4 runs (3 atoms): from 3 s (196 k-points, bands at 19 k-points) to 4 s (432 k-points, bands at 4 k-points) on 4 vCPUs (AMD EPYC), summing to 14 s.", "Our DFT code, HSE06 single point with band energies (3 atoms, 256 k-points, bands at 4 k-points): 20 s on 16 vCPUs (AMD EPYC).", "Our DFT code, r²SCAN DFPT Γ-point phonons, permittivity and Born charges with their ground state (3 atoms, 256 k-points, 256-point k-mesh for the density and further k-points of its own for the field's response): 13 s on 4 vCPUs (AMD EPYC).", "pydefect, finite-size charge corrections, 7 runs: 2 to 3 s each on 4 vCPUs (AMD EPYC), summing to 17 s.", "Its runs, timed or not, include those on the perfect crystal, and any on an element, but not those behind its hull of competing phases."]}}